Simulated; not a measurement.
{"formula": "Cr3GeN", "space_group": "Cmcm", "property": "orbital make-up of the electronic states", "method": {"name": "r²SCAN, with Löwdin's projections of the states", "program": "our DFT code", "known_error": "In our tests on 61 crystals, our DFT code and VASP agreed within 0.05 eV on a centre and 1 point on a share nine times in ten, but another choice of orbitals often changes a share by 10 to 60% of itself, and typically moves a centre by 0.1 eV, or by 0.3 for an early metal's d and 0.7 for a metal's p."}, "notes": ["Our DFT code projects the states on free atoms' orbitals, made orthogonal by Löwdin's method, and our own script averages over energy, so counts and shares are approximate.", "A shell's centre is the mean energy of the middle 80% of its filled states, over all its element's atoms, and its marks are the means around their 10% and 90% points. Its count includes its share of the bonds, so a formally empty shell has one too.", "What a shell has below the lowest energy that is counted, as in the 2s bands of N, O and F, is left out, so its count can be short.", "Energies are from the Fermi level, and states are counted down to −12 eV, or −17 for Ge 4s. A shell may have gaps between its marks, so its centre is a mean and needn't be a level. Weight in a distant band can pull a mark far out, and the centre too.", "Densities of states are of both spins, and are converged to about 5%, except beside narrow peaks and in dips. Those at the Fermi level are averaged over about 0.1 eV, so beside a steep edge they take in its tail.", "The rest of the states lies in shells that aren't named, such as most elements' outer s, or in no orbital, as between the atoms. Most metals' empty p shells aren't projected on, so their neighbours' counts and shares take in part of that weight.", "The remaining notes are on the crystal's structure and ground state.", "r²SCAN can give a metal moments that are too large, or that the real one lacks, and can choose the wrong order.", "r²SCAN puts the magnetic metals Cr, Fe and Co too low in energy beside many of their compounds, so this crystal's energy above the hull may be too high."], "structure": {"cell": {"a": 2.964, "b": 10.514, "c": 7.896}, "sites": [["Cr", "4c", 0, 0.0331, 0.25], ["Cr", "8f", 0, 0.3712, 0.0456], ["Ge", "4c", 0, 0.7398, 0.25], ["N", "4a", 0, 0, 0]], "relaxed_in": "r²SCAN", "starting_structure": "a calculated one from the Open Quantum Materials Database"}, "values": {"filled_shells": {"Cr 3d": {"electrons_per_atom": 4.9, "centre_eV": -2.46, "lower_mark_eV": -5.7, "upper_mark_eV": -0.7}, "Ge 4s": {"electrons_per_atom": 1.4, "centre_eV": -9.62, "lower_mark_eV": -11.2, "upper_mark_eV": -4.9}, "Ge 4p": {"electrons_per_atom": 3.1, "centre_eV": -3.79, "lower_mark_eV": -6.7, "upper_mark_eV": -1.2}, "N 2p": {"electrons_per_atom": 4.2, "centre_eV": -5.7, "lower_mark_eV": -7.0, "upper_mark_eV": -2.5}}, "states_at_the_fermi_level_per_eV_per_atom": 0.61, "mean_states_per_eV_per_atom_in_ranges_from_the_fermi_level": {"−1.5 to 0 eV": 0.69, "−0.3 to 0 eV": 0.53, "0 to 0.3 eV": 0.62, "0 to 1.5 eV": 0.6}, "shares_at_the_fermi_level_percent": {"Cr 3d": 79, "Ge 4p": 11, "N 2p": 4, "Ge 4s": 1, "the rest": 5}, "states_at_the_fermi_level_per_eV_per_atom_of_its_element": {"Cr 3d": 0.79, "Ge 4s": 0.041, "Ge 4p": 0.33, "N 2p": 0.13}}, "ground_state": {"method": "r²SCAN", "program": "our DFT code", "energy_above_hull_meV_per_atom": 17, "magnetic_order": "antiferromagnetic"}, "notes_on_the_results": {"notes": ["Within 1.5 eV of the Fermi level the density of states, per eV and atom and averaged over about 0.1 eV, is highest (1.10) at −1.40 eV. It stays above half of that from −2.88 to −0.78 eV, which reaches beyond those 1.5 eV. Within 1.5 eV of the Fermi level it is lowest (0.42) at −0.50 eV."]}, "run_times": {"this_property": ["Our DFT code, r²SCAN single point with density of states (20 atoms, 240 k-points, 1,386-point k-mesh for the density of states, spin-polarised): 64 s on 16 vCPUs (AMD EPYC)."]}}